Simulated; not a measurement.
{"formula": "HfZn12", "space_group": "I4/mmm", "property": "orbital make-up of the electronic states", "method": {"name": "r²SCAN, with Löwdin's projections of the states", "program": "our DFT code", "known_error": "In our tests on 61 crystals, our DFT code and VASP agreed within 0.05 eV on a centre and 1 point on a share nine times in ten, but another choice of orbitals often changes a share by 10 to 60% of itself, and typically moves a centre by 0.1 eV, or by 0.3 for an early metal's d and 0.7 for a metal's p."}, "notes": ["Our DFT code projects the states on free atoms' orbitals, made orthogonal by Löwdin's method, and our own script averages over energy, so counts and shares are approximate.", "A shell's centre is the mean energy of the middle 80% of its filled states, over all its element's atoms, and its marks are the means around their 10% and 90% points. Its count includes its share of the bonds, so a formally empty shell has one too.", "In our tests against measurement (in arXiv:1505.05245 and arXiv:2007.11150), r²SCAN put the d states of Zn and Cd 1.6 to 3.2 eV too high.", "Energies are from the Fermi level, and states are counted down to −17 eV. A shell may have gaps between its marks, so its centre is a mean and needn't be a level. Weight in a distant band can pull a mark far out, and the centre too.", "Densities of states are of both spins, and are converged to about 5%, except beside narrow peaks and in dips. Those at the Fermi level are averaged over about 0.1 eV, so beside a steep edge they take in its tail.", "These states are calculated without spin–orbit coupling, which would split Hf 5d."], "caution": "Some of these results are doubtful; see the notes after them.", "structure": {"cell": {"a": 8.575, "c": 5.118}, "sites": [["Hf", "2a", 0, 0, 0], ["Zn", "8f", 0.25, 0.25, 0.25], ["Zn", "8i", 0.3513, 0, 0], ["Zn", "8j", 0.2881, 0.5, 0]], "relaxed_in": "r²SCAN", "starting_structure": "a calculated one from the Alexandria database"}, "values": {"filled_shells": {"Hf 5d": {"electrons_per_atom": 4.0, "centre_eV": -2.18, "lower_mark_eV": -6.7, "upper_mark_eV": -0.5}, "Zn 3d": {"electrons_per_atom": 10.0, "centre_eV": -8.04, "lower_mark_eV": -8.8, "upper_mark_eV": -7.4}}, "states_at_the_fermi_level_per_eV_per_atom": 0.24, "mean_states_per_eV_per_atom_in_ranges_from_the_fermi_level": {"−1.5 to 0 eV": 0.28, "−0.3 to 0 eV": 0.23, "0 to 0.3 eV": 0.24, "0 to 1.5 eV": 0.24}, "shares_at_the_fermi_level_percent": {"Hf 5d": 33, "Zn 3d": 3, "the rest": 64}, "states_at_the_fermi_level_per_eV_per_atom_of_its_element": {"Hf 5d": 1.02, "Zn 3d": 0.007}}, "ground_state": {"method": "r²SCAN", "program": "our DFT code", "energy_above_hull_meV_per_atom": 0, "magnetic_order": "none"}, "notes_on_the_results": {"notes": ["Within 1.5 eV of the Fermi level the density of states, per eV and atom and averaged over about 0.1 eV, is highest (0.50) at the upper end of that range. Within 1.5 eV of the Fermi level it is lowest (0.13) at +0.85 eV.", "The rest of the states lies in shells that aren't named, such as most elements' outer s, or in no orbital, as between the atoms. At the Fermi level it is so large that the named shells are a poor description. Most metals' empty p shells aren't projected on, so their neighbours' counts and shares take in part of that weight."]}, "run_times": {"this_property": ["Our DFT code, r²SCAN single point with density of states (13 atoms, 8×8×8 k-mesh, 15×15×15 k-mesh for the density of states): 29 s on 16 vCPUs (AMD EPYC)."]}}